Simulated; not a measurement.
{"formula": "RhInSn2", "space_group": "Cmcm", "property": "Mössbauer parameters", "of": {"nucleus": "119Sn"}, "method": {"name": "r²SCAN", "program": "dft", "known_error": "In our tests its isomer shifts missed 27 measured ones by 0.12 mm/s on average, and its splittings were typically a quarter off, and too large for tin(II)."}, "notes": ["The parameters are for atoms at rest. Velocities are for the γ ray of 23.87 keV. The splitting has the sign of eQVzz, for the excited level's tabulated quadrupole moment Q of −132 mb (Stone, IAEA, INDC(NDS)-0833, 2021).", "The isomer shift is against CaSnO₃ or SnO₂, from the density at the nucleus by a straight line that is fitted to the measured shifts of 27 sites. How well it ranks similar crystals hasn't been tested.", "Spin–orbit coupling is left out, which can move the gradients at and beside In and Sn. In our tests it moved some heavy elements' by next to nothing, and Bi's in Bi₂Se₃ by over half.", "The remaining notes are on the crystal's structure and ground state.", "r²SCAN puts grey tin, the reference for Sn, about 0.1 eV per atom too far below white tin, the metal (against the real difference in Mehl et al., arXiv:2010.07168). So a metal's formation energy can be about 0.1 eV too high for each Sn atom, as our fit to measured intermetallics also finds, with a wide scatter. That changes its energy above the hull only where elemental Sn is a competing phase."], "structure": {"cell": {"a": 4.161, "b": 9.692, "c": 8.537}, "sites": [["Rh", "4c", 0, 0.2152, 0.25], ["In", "4c", 0, 0.9284, 0.25], ["Sn", "8f", 0, 0.356, 0.5485]], "relaxed_in": "r²SCAN", "starting_structure": "a calculated one from the Alexandria database"}, "values": {"sites": {"Sn": {"isomer_shift_mm_per_s": 2.08, "quadrupole_splitting_mm_per_s": -0.56, "Vzz_1e21_V_per_m2": 6.74, "asymmetry": 0.2, "Vzz_axis": "at 87° to its shortest bond (to Rh)"}}}, "ground_state": {"method": "r²SCAN", "program": "dft", "energy_above_hull_meV_per_atom": 127, "magnetic_order": "none"}, "notes_on_the_results": {"notes": ["By Löwdin's projections, Sn's valence shell holds 1.39 s and 2.55 p electrons, of which the p orbital along the axis of Vzz holds 0.80 electrons, and the two across it 0.87 each on average. These counts move charge from anions to cations, so they compare only between sites with like neighbours, and to about 0.03 electron. In our tests an imbalance of under 0.2 electron followed the gradient poorly. In a few test crystals an s electron was worth about +3.6 mm/s of shift, and a p electron −0.4."]}, "run_times": {"this_property": ["r²SCAN single point with electric field gradients, 2 runs (8 atoms): 12 s (1,080 k-points) and 19 s (2,520 k-points) on 16 vCPUs (AMD EPYC).", "r²SCAN single point (8 atoms, 576 k-points): 39 s on 4 vCPUs (AMD EPYC).", "Together these used 11 vCPU-minutes."]}}